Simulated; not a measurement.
{"formula": "Y2Fe3Co", "space_group": "R-3m", "property": "electric field gradients and quadrupole couplings", "method": {"name": "r²SCAN", "program": "dft", "known_error": "In our tests on 74 crystals, none a known magnet or with a U, 83 quadrupole couplings lay typically 10% from the measured ones, but small ones can be far off, and in four salts with nearly degenerate d orbitals Fe's Mössbauer splittings were mostly 1.6 to 3 times too large."}, "notes": ["The gradients are for atoms at rest. Vzz is the tensor's principal value of largest size. A coupling is the size of eQVzz/h, for the isotope's tabulated quadrupole moment Q (Stone, IAEA, INDC(NDS)-0833, 2021).", "The gradients are those of the magnetic state, whose order, uneven filling of the orbitals or slight distortion can give a site a gradient or an asymmetry that the structure's symmetry forbids. Where it makes a site's atoms differ, the largest is given. An NQR line leaves out the hyperfine field of that order, which would split it.", "The remaining notes are on the crystal's structure and ground state.", "r²SCAN puts the magnetic metals Cr, Fe and Co too low in energy beside many of their compounds, so one that has been made can seem unstable, most of all where that element is among its competing phases.", "r²SCAN can give a metal moments that are too large, or that the real one lacks, and can choose the wrong order."], "caution": "Some of these results are doubtful; see the notes after them.", "values": {"sites": {"Y": {"Vzz_1e21_V_per_m2": -1.3, "asymmetry": 0.0}, "Fe": {"Vzz_1e21_V_per_m2": -5.17, "asymmetry": 0.3}, "Co": {"Vzz_1e21_V_per_m2": -3.44, "asymmetry": 0.0, "Vzz_axis": "along c", "isotope": "59Co", "quadrupole_coupling_size_MHz": 35.0, "highest_NQR_line_MHz": 7.49}}}, "structure": {"cell": {"a": 5.202, "c": 12.623}, "sites": [["Y", "6c", 0, 0, 0.3745], ["Fe", "9d", 0.5, 0, 0.5], ["Co", "3a", 0, 0, 0]], "relaxed_in": "r²SCAN", "starting_structure": "a calculated one from the Alexandria database"}, "ground_state": {"method": "r²SCAN", "program": "dft", "energy_above_hull_meV_per_atom": 41, "magnetic_order": "ferrimagnetic"}, "notes_on_the_results": {"notes": ["By Löwdin's projections, Co's d orbitals hold 7.80 electrons, and dxy + dx²−y² − (dxz + dyz)/2 − dz² is +0.05, with z along the axis of Vzz. These counts move charge from anions to cations, so they compare only between sites with like neighbours, and to about 0.03 electron. A positive imbalance makes Vzz more positive, but uneven p orbitals, which aren't counted, often outweigh it.", "At Y and Fe, a coarser mesh of k-points may change the gradient by up to a quarter, or by 0.04 × 10²¹ V/m² where it is small."]}, "run_times": {"this_property": ["r²SCAN single point with electric field gradients, 2 runs (6 atoms, spin-polarised): 24 s (12×12×12 k-mesh) and 53 s (16×16×16 k-mesh) on 16 vCPUs (AMD EPYC).", "r²SCAN single point (6 atoms, 1,024 k-points, spin-polarised): 65 s on 4 vCPUs (AMD EPYC).", "Together these used 25 vCPU-minutes."]}}